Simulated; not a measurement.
{"formula": "Sc2MgAu4Al", "space_group": "R-3m", "property": "Mössbauer parameters", "of": {"nucleus": "197Au"}, "method": {"name": "r²SCAN", "program": "dft", "known_error": "Those of linear gold(I) were 11 to 38% too small, and those of square-planar gold(III) up to 1.9 mm/s off, most of all where the measured one is near zero."}, "notes": ["Spin–orbit coupling is left out, which can move the gradients at and beside Au. In our tests it moved some heavy elements' by next to nothing, and Bi's in Bi₂Se₃ by over half.", "The line was fitted to shifts from −1.47 to +2.45 mm/s, so one outside that range may be further off."], "values": {"sites": {"Au1": {"isomer_shift_mm_per_s": null, "quadrupole_splitting_mm_per_s": 0.14, "Vzz_1e21_V_per_m2": 1.28, "asymmetry": 0, "Vzz_axis": "along c (along its bonds to Mg and Sc)"}, "Au2": {"isomer_shift_mm_per_s": null, "quadrupole_splitting_mm_per_s": -0.79, "Vzz_1e21_V_per_m2": -7.45, "asymmetry": 0, "Vzz_axis": "along c (along its bonds to Al and Sc)"}}}, "structure": {"cell": {"a": 4.668, "c": 22.854}, "sites": [["Sc", "6c", 0, 0, 0.2497], ["Mg", "3a", 0, 0, 0], ["Au", "6c", 0, 0, 0.1254], ["Au", "6c", 0, 0, 0.3782], ["Al", "3b", 0, 0, 0.5]], "relaxed_in": "r²SCAN", "starting_structure": "a calculated one from the Alexandria database"}, "ground_state": {"method": "r²SCAN", "program": "dft", "energy_above_hull_meV_per_atom": 31, "magnetic_order": "none"}, "notes_on_the_results": {"notes": ["The parameters are for atoms at rest. Velocities are for the γ ray of 77.3 keV. The splitting has the sign of eQVzz, for the ground level's tabulated quadrupole moment Q of +547 mb (Stone, IAEA, INDC(NDS)-0833, 2021). A site's number counts its element's sites in the structure's order.", "At Au1 the isomer shift comes out as +4.53 mm/s.", "At Au2 the isomer shift comes out as +5.35 mm/s.", "By Löwdin's projections in the DFT code, Au1's d orbitals hold 9.63 electrons, and dxy + dx²−y² − (dxz + dyz)/2 − dz² is −0.02, with z along the axis of Vzz; Au2's d orbitals hold 9.67 electrons, and dxy + dx²−y² − (dxz + dyz)/2 − dz² is +0.02, with z along the axis of Vzz. These counts move charge from anions to cations, so they compare only between sites with like neighbours, and to about 0.03 electron. A positive imbalance makes Vzz more positive, but uneven p orbitals, which aren't counted, often outweigh it.", "The isomer shift is against a source in Pt, from the density at the nucleus by a straight line that is fitted to the measured shifts of 12 sites. It misses those by nearly a fifth of their range, so the shift isn't given as a value."]}, "run_times": {"this_property": ["r²SCAN single point with electric field gradients (8 atoms, 2,916 k-points): 60 s on 4 vCPUs (Intel Xeon).", "r²SCAN single point with electric field gradients on a coarser k-mesh as a check (8 atoms, 1,372 k-points): 30 s on 4 vCPUs (Intel Xeon).", "r²SCAN single point (8 atoms, 784 k-points): 22 s on 4 vCPUs (AMD EPYC).", "Together these used 7.5 vCPU-minutes."]}}